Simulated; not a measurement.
{"formula": "LaRuGa2", "space_group": "Pnma", "property": "Mössbauer parameters", "of": {"nucleus": "99Ru"}, "method": {"name": "r²SCAN", "program": "dft", "known_error": "In our tests its isomer shifts missed 11 measured ones by 0.06 mm/s on average, of a range of 1.9."}, "notes": ["The parameters are for atoms at rest. Velocities are for the γ ray of 89.4 keV. The coupling is eQVzz, for the excited level's tabulated quadrupole moment Q of +231 mb (Stone, IAEA, INDC(NDS)-0833, 2021).", "The isomer shift is against Ru metal, from the density at the nucleus by a straight line that is fitted to the measured shifts of 11 sites. Four of those are complex ions, which we calculated in salts of our own choice. We haven't compared this nucleus's calculated couplings with measured ones."], "structure": {"cell": {"a": 7.519, "b": 6.766, "c": 6.253}, "sites": [["La", "4c", 0.0409, 0.25, 0.1028], ["Ru", "4c", 0.3481, 0.25, 0.8439], ["Ga", "8d", 0.1467, 0.0594, 0.5862]], "relaxed_in": "r²SCAN", "starting_structure": "a calculated one from the Open Quantum Materials Database"}, "values": {"sites": {"Ru": {"isomer_shift_mm_per_s": -0.37, "quadrupole_coupling_mm_per_s": 0.44, "Vzz_1e21_V_per_m2": 5.69, "asymmetry": 0.38, "Vzz_axis": "towards a neighbouring La"}}}, "ground_state": {"method": "r²SCAN", "program": "dft", "energy_above_hull_meV_per_atom": 0, "magnetic_order": "none"}, "notes_on_the_results": {"notes": ["By Löwdin's projections, Ru's d orbitals hold 7.48 electrons, and dxy + dx²−y² − (dxz + dyz)/2 − dz² is −0.22, with z along the axis of Vzz. These counts move charge from anions to cations, so they compare only between sites with like neighbours, and to about 0.03 electron. A positive imbalance makes Vzz more positive, but uneven p orbitals, which aren't counted, often outweigh it."]}, "run_times": {"this_property": ["r²SCAN single point with electric field gradients, 2 runs (16 atoms): 17 s (300 k-points) and 24 s (588 k-points) on 16 vCPUs (AMD EPYC).", "r²SCAN single point (16 atoms, 300 k-points): 24 s on 16 vCPUs (AMD EPYC).", "Together these used 17 vCPU-minutes."]}}